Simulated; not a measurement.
{"formula": "CsPd2F5", "space_group": "Imma", "property": "magnetic ordering temperature, exchange couplings and magnons", "method": {"name": "r²SCAN fit to collinear orders' energies, with a classical Monte Carlo", "program": "The DFT code and UppASD 6.0.2", "known_error": "On insulators in our tests, it came within a quarter of the measured ordering temperature for 8 of 17, and was mostly too high."}, "notes": ["The couplings are from the energies of collinear orders, with the relaxed crystal held. 15 runs were made, in cells of up to 32 atoms. The k-meshes have 36 to 72 points.", "The magnons are from linear spin-wave theory without anisotropy.", "The Curie–Weiss temperature is much rougher than an ordering temperature, and can have the wrong sign where couplings compete.", "A coupling's neighbours are the number of such pairs that an atom of its first site has, on average.", "With the same couplings, quantum spins S would have mean-field and Curie–Weiss temperatures (S + 1)/S times as large as these classical ones.", "An element's sites are numbered as they come in the structure.", "The remaining notes are on the crystal's structure and ground state.", "r²SCAN can choose the wrong magnetic order, or give one to a crystal that really has none."], "caution": "The crystal's structure or ground state is in some doubt; see the notes after the results.", "values": {"neel_temperature_K": 76, "mean_field_temperature_K": 144, "curie_weiss_temperature_K": -87, "model_keeps_the_order": true, "magnon_bandwidth_meV": 46, "fastest_magnon_speed_km_per_s": 20, "slowest_magnon_speed_km_per_s": 6.0, "mean_spins_with_what_they_induce_μB": {"Pd1": 2.0}, "chief_couplings": [{"pair": "Pd1–Pd1", "distance_Å": 3.96, "neighbours": 2, "spins": "opposed", "J_meV": -14.8}, {"pair": "Pd1–Pd1", "distance_Å": 6.27, "neighbours": 4, "spins": "opposed", "J_meV": -0.05}, {"pair": "Pd1–Pd1", "distance_Å": 6.47, "neighbours": 2, "spins": "parallel", "J_meV": -0.46}, {"pair": "Pd1–Pd1", "distance_Å": 7.41, "neighbours": 4, "spins": "parallel", "J_meV": 2.0}, {"pair": "Pd1–Pd1", "distance_Å": 7.41, "neighbours": 4, "spins": "parallel", "J_meV": 0.0}, {"pair": "Pd1–Pd1", "distance_Å": 7.59, "neighbours": 4, "spins": "opposed", "J_meV": -0.02}, {"pair": "Pd1–Pd1", "distance_Å": 7.92, "neighbours": 2, "spins": "parallel", "J_meV": 0.11}]}, "structure": {"cell": {"a": 6.47, "b": 7.925, "c": 10.732}, "sites": [["Cs", "4e", 0, 0.25, 0.6105], ["Pd", "4a", 0, 0, 0], ["Pd", "4c", 0.25, 0.25, 0.25], ["F", "4e", 0, 0.25, 0.9174], ["F", "16j", 0.2542, 0.0736, 0.1204]], "relaxed_in": "r²SCAN", "starting_structure": "a measured one from the Crystallography Open Database"}, "measured": ["The measured magnetic order is antiferromagnetic, with a weak ferromagnetic component, at 4 K, by neutron diffraction, on a powder (Ruchaud et al., Zeitschrift für Anorganische und Allgemeine Chemie, 1995).", "The measured Néel temperature is 38 K (Ruchaud et al., Zeitschrift für Anorganische und Allgemeine Chemie, 1995).", "A real order can be non-collinear, or repeat over a longer distance than any of the few arrangements that are calculated."], "ground_state": {"method": "r²SCAN", "program": "dft", "energy_above_hull_meV_per_atom": 0, "magnetic_order": "antiferromagnetic"}, "notes_on_the_results": {"notes": ["They are fitted to E = −Σ J e·e over pairs of unit vectors, so a positive J favours parallel spins. There are 7 couplings, out to 7.9 Å, which take in those of longer bonds. The fit misses the energies by 0.02 meV per spin, where those energies span 38 meV per spin.", "All of one atom's couplings add up to: Pd1 +37.2 meV. In such a sum each counts as positive where it favours this order. In the model, parallel spins lie 30 meV per spin above this order, with the structure held.", "In the model this order is stable against every small turn, so no spiral, canting or other order lies lower.", "The remaining notes are on the crystal's structure and ground state.", "Without a U, the gap in r²SCAN of a compound with moments on an open d shell can be several times too narrow."]}, "run_times": {"this_property": ["r²SCAN single point, 14 runs (spin-polarised): from 10 s (16 atoms, 72 k-points) to 39 s (32 atoms, 48 k-points) on 16 vCPUs (AMD EPYC), summing to 5.3 min.", "r²SCAN single point (16 atoms, 72 k-points, spin-polarised): 10 s on 4 vCPUs (AMD EPYC).", "UppASD, classical Heisenberg Monte Carlo temperature scan with the model's ground state and spin waves (2 spins and 22 couplings per cell, supercells of some thousands of spins): 16 s on 16 vCPUs (Intel Xeon).", "Together these used 90 vCPU-minutes."]}}